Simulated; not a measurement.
{"formula": "AcPuO4(OH)2", "space_group": "P-1", "property": "electric field gradients and quadrupole couplings", "method": {"name": "r²SCAN+U (U = 1 eV on Pu)", "program": "dft", "known_error": "In our tests on 74 crystals, none a known magnet or with a U, 83 quadrupole couplings lay typically 10% from the measured ones, but small ones can be far off, and in four salts with nearly degenerate d orbitals Fe's Mössbauer splittings were mostly 1.6 to 3 times too large."}, "notes": ["The gradients are for atoms at rest. Vzz is the tensor's principal value of largest size. A coupling is the size of eQVzz/h, for the isotope's tabulated quadrupole moment Q (Stone, IAEA, INDC(NDS)-0833, 2021). A site's number counts its element's sites in the structure's order.", "Spin–orbit coupling is left out, which can move the gradients at and beside Pu. In our tests it moved some heavy elements' by next to nothing, and Bi's in Bi₂Se₃ by over half.", "We haven't compared a gradient at Ac with measurement, so the known error doesn't cover it.", "The gradients are those of the magnetic state, whose order, uneven filling of the orbitals or slight distortion can give a site a gradient or an asymmetry that the structure's symmetry forbids. Where it makes a site's atoms differ, the largest is given. An NQR line leaves out the hyperfine field of that order, which would split it.", "Our tests had no ²H. Where water or a CH₃, NH₃ or NH₄ group turns, a measured coupling is an average, and can be far smaller.", "The remaining notes are on the crystal's structure and ground state.", "With spin–orbit coupling a gap in r²SCAN+U is usually too narrow, so it needn't be nearer the real one than the gap without.", "r²SCAN+U can choose the wrong magnetic order, or give one to a crystal that really has none."], "caution": "The crystal's structure or ground state is in some doubt; see the notes after the results.", "values": {"sites": {"Ac": {"Vzz_1e21_V_per_m2": 31.0, "asymmetry": 0.63}, "Pu": {"Vzz_1e21_V_per_m2": null}, "O1": {"Vzz_1e21_V_per_m2": 9.56, "asymmetry": 0.42, "Vzz_axis": "towards a neighbouring H", "isotope": "17O", "quadrupole_coupling_size_MHz": 5.92, "highest_NQR_line_MHz": 1.72}, "O2": {"Vzz_1e21_V_per_m2": 5.43, "asymmetry": 0.34, "Vzz_axis": "towards a neighbouring Pu", "isotope": "17O", "quadrupole_coupling_size_MHz": 3.36, "highest_NQR_line_MHz": 0.986}, "O3": {"Vzz_1e21_V_per_m2": 5.76, "asymmetry": 0.54, "Vzz_axis": "towards a neighbouring Pu", "isotope": "17O", "quadrupole_coupling_size_MHz": 3.56, "highest_NQR_line_MHz": 1.02}, "H": {"Vzz_1e21_V_per_m2": 3.67, "asymmetry": 0.04, "isotope": "2H", "quadrupole_coupling_size_MHz": 0.254, "highest_NQR_line_MHz": 0.193}}}, "structure": {"cell": {"a": 4.743, "b": 6.593, "c": 4.625, "alpha": 68.39, "beta": 79.47, "gamma": 70.6}, "sites": [["Ac", "1a", 0, 0, 0], ["Pu", "1h", 0.5, 0.5, 0.5], ["O", "2i", 0.0709, 0.7709, 0.62], ["O", "2i", 0.2529, 0.5252, 0.2198], ["O", "2i", 0.4208, 0.2222, 0.7815], ["H", "2i", 0.0659, 0.3232, 0.295]], "relaxed_in": "r²SCAN+U (U = 1 eV on Pu)", "starting_structure": "a calculated one from the Alexandria database"}, "ground_state": {"method": "r²SCAN+U", "program": "dft", "energy_above_hull_meV_per_atom": 70, "magnetic_order": "antiferromagnetic"}, "notes_on_the_results": {"notes": ["In 10²¹ V/m², Vzz comes out as −82.6 (asymmetry 0.72) at Pu. That isn't given as a value, since the f shell may be partly filled, and this calculation can't be relied on for which of its orbitals are filled.", "By Löwdin's projections, O1's p orbital along the axis of Vzz holds 1.50 electrons, and the two across it 1.72 each on average; O2's p orbital along the axis of Vzz holds 1.42 electrons, and the two across it 1.56 each on average; O3's p orbital along the axis of Vzz holds 1.43 electrons, and the two across it 1.60 each on average. These counts move charge from anions to cations, so they compare only between sites with like neighbours, and to about 0.03 electron. In our tests such counts followed large changes of a gradient, but not always those of about 10%.", "The remaining notes are on the crystal's structure and ground state.", "The crystal's relaxation moved far from the starting structure.", "The ground state's moments on plutonium are the spins alone, without the orbital moments that spin–orbit coupling brings. The real moments on plutonium, and their order, may be quite different, or they may vanish.", "The electrons with a U may settle in several states, and this is the lowest that a search found in this cell."]}, "run_times": {"this_property": ["r²SCAN+U single point with electric field gradients (20 atoms, 189 k-points, spin-polarised): 1.9 min on 16 vCPUs (Intel Xeon).", "r²SCAN+U single point (20 atoms, 189 k-points, spin-polarised): 3.0 min on 16 vCPUs (Intel Xeon).", "Together these used 77 vCPU-minutes."]}}